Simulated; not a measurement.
{"formula": "Ba3Sn2", "space_group": "P4_32_12", "property": "Seebeck coefficient against doping and temperature", "of": {"carriers": "electrons"}, "method": {"name": "Boltzmann equation at a constant relaxation time, on HSE06's bands with spin–orbit coupling, as our own script fitted them to its levels and r²SCAN's", "program": "The DFT code and BoltzTraP2 26.3.1", "known_error": "In our tests on 16 doped crystals with gaps under 1 eV in r²SCAN, it missed 66 measured coefficients by 20 μV/K in the median, and nine in ten by under 70. Our checks add no k-points between the lines that a note describes, so a value can occasionally be off by several times what they show, above all where many bands cross near an edge, as in a supercell."}, "notes": ["The undoped values hang on the gap, and the coefficient above all on the assumption that electrons and holes have the same relaxation time. At 300 K they hold only for a perfect crystal, since a real one's defects can outnumber so few carriers.", "Each mass is that of one parabolic band with as many electrons and the same conductivity or Seebeck coefficient. Those are of the electrons alone, and count the undoped crystal's own among them.", "The values without an axis are for grains of all orientations side by side.", "While one sign of carrier conducts, the coefficient depends on how the relaxation time changes with energy, and not on its length. The second set of values has scattering in proportion to the density of states, which in doped crystals missed measurements by more, nearly always falling short, and sometimes had the wrong sign.", "The highest power factor is sought among the dopings of 10¹⁷ to 10²¹ per cm³ that give the coefficient the carriers' own sign, and leave the Fermi level within 0.5 eV of the gap.", "Doping only moves the Fermi level in the static crystal's bands, which is crude at 10²¹ per cm³. Phonon drag and polarons are left out, and whether the crystal can be so doped or so heated isn't calculated."], "values": {"net_doping_per_cm3": [1e+18, 1e+19, 1e+20, 1e+21], "seebeck_coefficient_microvolt_per_K": {"300 K": [-575, -378, -186, -46], "600 K": [-555, -460, -266, -91], "900 K": [-159, -314, -314, -135]}, "seebeck_coefficient_with_scattering_by_density_of_states_microvolt_per_K": {"300 K": [-531, -335, -154, 42], "600 K": [-559, -413, -217, -25], "900 K": [-276, -348, -264, -77]}, "seebeck_coefficient_by_axis_microvolt_per_K": {"a": {"300 K": [-569, -372, -181, -45], "600 K": [-552, -457, -263, -90], "900 K": [-144, -305, -313, -136]}, "c": {"300 K": [-592, -393, -197, -48], "600 K": [-562, -467, -272, -94], "900 K": [-194, -334, -316, -133]}}, "conductivity_over_relaxation_time_1e18_per_ohm_m_s": {"300 K": [0.028, 0.28, 2.6, 14], "600 K": [0.021, 0.17, 1.6, 10], "900 K": [0.15, 0.19, 1.1, 8.0]}, "conductivity_over_relaxation_time_by_axis_1e18_per_ohm_m_s": {"a": {"300 K": [0.03, 0.3, 2.7, 14], "600 K": [0.022, 0.18, 1.7, 10], "900 K": [0.16, 0.2, 1.1, 8.2]}, "c": {"300 K": [0.023, 0.23, 2.3, 13], "600 K": [0.019, 0.15, 1.5, 9.8], "900 K": [0.13, 0.18, 1.0, 7.6]}}, "undoped_seebeck_coefficient_microvolt_per_K": {"300 K": -406, "600 K": -222, "900 K": -135}, "undoped_seebeck_coefficient_with_scattering_by_density_of_states_microvolt_per_K": {"300 K": -699, "600 K": -418, "900 K": -262}, "undoped_seebeck_coefficient_by_axis_microvolt_per_K": {"a": {"300 K": -458, "600 K": -218, "900 K": -119}, "c": {"300 K": -284, "600 K": -231, "900 K": -171}}, "undoped_conductivity_over_relaxation_time_1e18_per_ohm_m_s": {"300 K": 4.8e-06, "600 K": 0.011, "900 K": 0.15}, "undoped_conductivity_over_relaxation_time_by_axis_1e18_per_ohm_m_s": {"a": {"300 K": 5.1e-06, "600 K": 0.011, "900 K": 0.15}, "c": {"300 K": 4.3e-06, "600 K": 0.0096, "900 K": 0.13}}, "undoped_carriers_of_each_sign_per_cm3": {"300 K": 110000000000000.0, "600 K": 4.1e+17, "900 K": 8.3e+18}, "fermi_level_above_the_conduction_band_bottom_eV": {"300 K": [-0.11, -0.05, 0.02, 0.13], "600 K": [-0.28, -0.17, -0.05, 0.1], "900 K": [-0.33, -0.29, -0.14, 0.06]}, "conductivity_mass_in_electron_masses": {"300 K": [1.0, 1.0, 1.1, 2.0], "600 K": [1.7, 1.7, 1.8, 2.8], "900 K": [2.5, 2.5, 2.6, 3.5]}, "seebeck_mass_in_electron_masses": {"300 K": [1.9, 1.9, 1.8, 1.5], "600 K": [1.8, 1.8, 1.8, 1.6], "900 K": [1.8, 1.8, 1.8, 1.8]}, "highest_power_factor_over_relaxation_time_1e10_W_per_m_K2_s": {"300 K": 9.0, "600 K": 14, "900 K": 16}, "doping_at_that_power_factor_per_cm3": {"300 K": 1e+20, "600 K": 3e+20, "900 K": 5e+20}, "seebeck_coefficient_at_that_power_factor_microvolt_per_K": {"300 K": -174, "600 K": -185, "900 K": -187}, "gap_of_these_bands_eV": 0.71}, "structure": {"cell": {"a": 6.68, "c": 18.021}, "sites": [["Ba", "4a", 0.1765, 0.1765, 0], ["Ba", "8b", 0.0834, 0.3411, 0.386], ["Sn", "8b", 0.0851, 0.1723, 0.7974]], "relaxed_in": "r²SCAN", "starting_structure": "a calculated one from the Materials Project"}, "ground_state": {"method": "r²SCAN", "program": "dft", "energy_above_hull_meV_per_atom": 0, "magnetic_order": "none"}, "notes_on_the_results": {"notes": ["The bands are r²SCAN's, corrected by a fit to HSE06's own levels at 33 k-points. Near the edges the fit misses a point that is left out of it by about 5 meV, on average.", "The bands have a gap of 0.71 eV.", "The sums count the calculated bands' states within 1.2 eV of the band edges, with BoltzTraP2's limit on the Fermi function's argument (fd._FD_XMAX) set to 60. For the second set, our script finds the mean squared velocity at each energy in bins of 0.005 meV, on up to eight randomly shifted k-meshes.", "BoltzTraP2 interpolated the bands from 567 k-points that symmetry leaves distinct, and misses further points near the edges by about 1 meV. The crystal's lattice planes lie up to 18.0 Å apart, so each k-point near a band edge was put on a line of 16 across the zone, at right angles to those planes. As a check, the sums were repeated with lines of half as many, and with a Fourier series that is smoother from one line to the next, each time with other random shifts. That changes the given tables of Seebeck coefficients and conductivities by 4% or less, with a coefficient's size taken as at least 86 μV/K and at most 500.", "The undoped crystal's own electrons and holes change the coefficient by 10 μV/K or more up to 10¹⁸ per cm³ at 600 K and up to 10¹⁹ at 900 K, and the second set's often at heavier doping and lower temperature too. Those values hang on the gap, and on giving electrons and holes the same relaxation time.", "The remaining notes are on the crystal's structure and ground state.", "At its size, the gap in r²SCAN is typically 20 to 40% too narrow, by our tests, and can be under half the real one."]}, "run_times": {"this_property": ["r²SCAN+SOC single point with band energies, 7 runs (20 atoms, 32 k-points): from 44 s (bands at 4 k-points) to 2.2 min (bands at 39 k-points) on 16 vCPUs (AMD EPYC), summing to 10 min.", "Gaussian-process model of a hybrid's correction to the bands, 3 runs: 1 to 2 s each on 4 vCPUs (Intel Xeon), summing to 4 s.", "HSE06+SOC single point with band energies, 5 runs (20 atoms, 9 k-points, bands at 6 k-points, light settings): 2.8 to 3.9 min each on 32 vCPUs, summing to 17 min.", "r²SCAN+SOC single point with band energies, 8 runs (20 atoms, 32 k-points): from 2.6 min (bands at 56 k-points) to 5.2 min (bands at 57 k-points) on 16 vCPUs (Intel Xeon), summing to 29 min.", "BoltzTraP2, band interpolation and Boltzmann transport, 3 runs (20 atoms, 48 bands): from 22 s (315 irreducible k-points) to 44 s (567 irreducible k-points) on 4 vCPUs (AMD EPYC), summing to 99 s.", "Together these used 20 vCPU-hours."]}}